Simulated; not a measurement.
{"formula": "Ni3Ir7", "space_group": "C2/m", "property": "electric field gradients and quadrupole couplings", "method": {"name": "r²SCAN", "program": "our DFT code", "known_error": "These runs use our DFT code's usual PAW data, as the ground state did."}, "notes": ["The gradients are for atoms at rest. Vzz is the tensor's principal value of largest size. A coupling is the size of eQVzz/h, for the isotope's tabulated quadrupole moment Q (Stone, IAEA, INDC(NDS)-0833, 2021). A site's number counts its element's sites in the structure's order.", "Spin–orbit coupling is left out, which can move the gradients at and beside Ir. In our tests it moved some heavy elements' by next to nothing, and Bi's in Bi₂Se₃ by over half.", "The gradients are those of the magnetic state, whose order, uneven filling of the orbitals or slight distortion can give a site a gradient or an asymmetry that the structure's symmetry forbids. Where it makes a site's atoms differ, the largest is given. An NQR line leaves out the hyperfine field of that order, which would split it.", "The remaining notes are on the crystal's structure and ground state.", "r²SCAN can give a metal moments that are too large, or that the real one lacks, and can choose the wrong order."], "caution": "Some of these results are doubtful; see the notes after them.", "structure": {"cell": {"a": 13.558, "b": 3.766, "c": 5.328, "beta": 101.63}, "sites": [["Ni", "2a", 0, 0, 0], ["Ni", "4i", 0.1981, 0, 0.5981], ["Ir", "2c", 0, 0, 0.5], ["Ir", "4i", 0.2013, 0, 0.107], ["Ir", "4i", 0.3985, 0, 0.6988], ["Ir", "4i", 0.3995, 0, 0.1968]], "relaxed_in": "r²SCAN", "starting_structure": "a calculated one from the Alexandria database"}, "values": {"sites": {"Ni1": {"Vzz_1e21_V_per_m2": -0.93, "asymmetry": 0.52, "isotope": "61Ni", "quadrupole_coupling_size_MHz": 3.66, "highest_NQR_line_MHz": 1.91}, "Ni2": {"Vzz_1e21_V_per_m2": 0.75, "asymmetry": 0.6, "isotope": "61Ni", "quadrupole_coupling_size_MHz": 2.95, "highest_NQR_line_MHz": 1.56}, "Ir1": {"Vzz_1e21_V_per_m2": -6.7, "asymmetry": 0.31, "Vzz_axis": "along b", "isotope": "191Ir", "quadrupole_coupling_size_MHz": 132, "highest_NQR_line_MHz": 67.1}, "Ir2": {"Vzz_1e21_V_per_m2": 4.3, "asymmetry": 0.87, "Vzz_axis": "at 53° to its shortest bond (to Ni)", "isotope": "191Ir", "quadrupole_coupling_size_MHz": 84.9, "highest_NQR_line_MHz": 47.5}, "Ir3": {"Vzz_1e21_V_per_m2": -6.29, "asymmetry": 0.56, "Vzz_axis": "at 82° to its shortest bond (to Ni)", "isotope": "191Ir", "quadrupole_coupling_size_MHz": 124, "highest_NQR_line_MHz": 65.2}, "Ir4": {"Vzz_1e21_V_per_m2": -8.13, "asymmetry": 0.25, "Vzz_axis": "at 56° to its shortest bond (to Ir)", "isotope": "191Ir", "quadrupole_coupling_size_MHz": 160, "highest_NQR_line_MHz": 81.0}}}, "ground_state": {"method": "r²SCAN", "program": "our DFT code", "energy_above_hull_meV_per_atom": 70, "magnetic_order": "ferromagnetic"}, "notes_on_the_results": {"notes": ["By Löwdin's projections in our DFT code, Ir1's d orbitals hold 7.92 electrons, and dxy + dx²−y² − (dxz + dyz)/2 − dz² is +0.07, with z along the axis of Vzz; Ir3's d orbitals hold 7.94 electrons, and dxy + dx²−y² − (dxz + dyz)/2 − dz² is +0.08, with z along the axis of Vzz; Ir4's d orbitals hold 7.89 electrons, and dxy + dx²−y² − (dxz + dyz)/2 − dz² is +0.05, with z along the axis of Vzz. These counts move charge from anions to cations, so they compare only between sites with like neighbours, and to about 0.03 electron. A positive imbalance makes Vzz more positive, but uneven p orbitals, which aren't counted, often outweigh it.", "The gradient at Ir1, Ir2, Ir3 and Ir4 is less sure than the known error says.", "The gradient at Ni1 and Ni2 is less sure than the known error says. In our repeats of gradients over 0.3 × 10²¹ V/m² that passed our other checks, our DFT code's and VASP's sizes differed by over a quarter at 17 of 48 sites of Ni, against 4% of the sites of most other elements.", "At Ni1 and Ni2, a coarser mesh of k-points may change the gradient by up to a quarter, or by 0.04 × 10²¹ V/m² where it is small.", "Where the asymmetry is near 1, Vzz's sign and axis say little."]}, "run_times": {"this_property": ["Our DFT code, r²SCAN single point with electric field gradients (10 atoms, 3,300 k-points, spin-polarised): 3.1 min on 16 vCPUs (Intel Xeon).", "Our DFT code, r²SCAN single point with electric field gradients on a coarser k-mesh as a check (10 atoms, 1,500 k-points, spin-polarised): 2.4 min on 16 vCPUs (Intel Xeon).", "Our DFT code, r²SCAN single point (10 atoms, 756 k-points, spin-polarised): 86 s on 16 vCPUs (AMD EPYC).", "Together these used 1.8 vCPU-hours."]}}